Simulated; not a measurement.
{"formula": "K4Br3Cl", "space_group": "Cmmm", "property": "Bader charges", "method": {"name": "r²SCAN+rVV10, with Bader's analysis of the density", "program": "our DFT code", "known_error": "In our tests on over 100 crystals, our DFT code's and VASP's mean charges of an element differed by 0.01 e in the median, and by about 0.3 e at most, in perchlorates, where our DFT code's match a calculation with all the electrons."}, "notes": ["A Bader charge is not an oxidation state: in a salt it's usually smaller, and in an alloy it also counts how the atoms share the space.", "Our own script averages the atoms' charges, and gives any maximum of the density on a bond between two like atoms of a non-metal or metalloid to those atoms.", "The remaining notes are on the crystal's structure and ground state.", "The gap of a halide in r²SCAN+rVV10 is typically 25 to 35% too narrow, by our tests."], "values": {"mean_charges_e": {"K": 0.84, "Br": -0.83, "Cl": -0.86}, "mean_basin_volumes_Å3": {"K": 21.8, "Br": 47.2, "Cl": 41.4}}, "structure": {"cell": {"a": 9.148, "b": 12.932, "c": 4.571}, "sites": [["K", "4g", 0.2418, 0, 0], ["K", "4j", 0, 0.2458, 0.5], ["Br", "2c", 0.5, 0, 0.5], ["Br", "4e", 0.25, 0.25, 0], ["Cl", "2d", 0, 0, 0.5]], "relaxed_in": "r²SCAN+rVV10", "starting_structure": "a calculated one from the Alexandria database"}, "ground_state": {"method": "r²SCAN+rVV10", "program": "our DFT code", "energy_above_hull_meV_per_atom": 4, "magnetic_order": "none"}, "run_times": {"this_property": ["Our DFT code, r²SCAN+rVV10 single point with Bader charges (8 atoms, 128 k-points): 20 s on 4 vCPUs (Intel Xeon)."]}}